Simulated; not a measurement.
{"formula": "FrH4I3", "space_group": "C2/m", "property": "spin–orbit splittings at the band edges", "method": {"name": "r²SCAN with spin–orbit coupling", "program": "dft", "known_error": "In our tests on 11 semiconductors with no atom heavier than tellurium, r²SCAN's split-off energies were typically 5% under the measured ones (in Carrier and Wei, arXiv:cond-mat/0403409), while its gaps are usually too narrow, and its spin splittings have had only one test against measurement (Sakano et al., arXiv:1205.3005)."}, "notes": ["The bands, and so the gap, were made self-consistent with spin–orbit coupling, with no atom moved.", "The crystal has an inversion, which with time reversal keeps every level twofold, so no band's spins are split.", "Coordinates of k are in the reciprocal axes of the conventional cell.", "The remaining notes are on the crystal's structure and ground state.", "Nearly all the compounds of Fr from which the hull is built are copies of like elements' compounds, so a missing competing phase is likelier than usual.", "The gap in r²SCAN+rVV10 is typically 20 to 30% too narrow, by our tests.", "With spin–orbit coupling a gap in r²SCAN+rVV10 is usually too narrow, so it needn't be nearer the real one than the gap without."], "structure": {"cell": {"a": 16.185, "b": 5.334, "c": 6.074, "beta": 104.91}, "sites": [["Fr", "2a", 0, 0, 0], ["H", "4i", 0.1675, 0, 0.4891], ["H", "4i", 0.1922, 0, 0.4006], ["I", "2d", 0, 0.5, 0.5], ["I", "4i", 0.3427, 0, 0.124]], "relaxed_in": "r²SCAN+rVV10", "starting_structure": "a guess, made by putting other elements into another crystal's structure, with its cell estimated from like compounds, by learned potentials and a fit to DFT's volumes"}, "values": {"r²SCAN_gap_without_the_coupling_eV": 1.85, "r²SCAN_gap_with_the_coupling_eV": 1.73, "valence_top_at": "Γ", "conduction_bottom_at": "zone-boundary point k = (0, 0, 0.5)", "valence_spin_splitting_meV": 0, "valence_spin_splitting_coefficient_α_eV_Å": 0, "conduction_spin_splitting_meV": 0, "conduction_spin_splitting_coefficient_α_eV_Å": 0}, "ground_state": {"method": "r²SCAN+rVV10", "program": "dft", "energy_above_hull_meV_per_atom": 32, "magnetic_order": "none"}, "notes_on_the_results": {"notes": ["Without the coupling, neither edge is a threefold level that lies clear of the other bands, so no split-off energy is given."]}, "run_times": {"this_property": ["r²SCAN single point, 2 runs (8 atoms): 12 s (36 k-points) and 28 s (160 k-points) on 4 vCPUs (Intel Xeon).", "r²SCAN single point with band energies, 4 runs (8 atoms, 36 k-points): from 14 s (bands at 10 k-points) to 26 s (bands at 85 k-points) on 4 vCPUs (Intel Xeon), summing to 75 s.", "r²SCAN+SOC single point with band energies (8 atoms, 36 k-points, with a search for the band edges over many further k-points): 2.0 min on 16 vCPUs (Intel Xeon).", "Together these used 40 vCPU-minutes."]}}